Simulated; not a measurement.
{"formula": "Ca3Mo2O7", "space_group": "Cc", "property": "magnetic ground state among collinear orders", "method": {"name": "r²SCAN+U (U = 2.7 eV on Mo)", "program": "dft", "known_error": "On oxides and halides with a U in our tests, it told rightly whether a magnet has a net moment or is an antiferromagnet in 158 of 184, missed measured ordered moments by 0.3 μB on average, and gave an order to 10 of 11 that really have none. Its competing phases and elements may have used one too. Put on one zero, their energies agreed within 0.13 meV per atom in nine of ten, but about one magnetic run in fifty ended in another state."}, "notes": ["The moments are spins alone, and a site's is that within a sphere whose radius is about 0.4 of its atom's shortest bond. That holds only a third to three quarters of a 4d or 5d ion's spin.", "A label such as Mo1 counts that element's sites, in the structure's order.", "The gap in r²SCAN+U may be too narrow, but a U on Mo or W can also open a gap in a crystal that is really a metal.", "With a U, an order of the d orbitals can distort a crystal far more than it really does."], "caution": "Some of these results are doubtful; see the notes after them.", "values": {"magnetic_order": "antiferromagnetic", "kind_of_order_is_decided_in_this_method": true, "net_moment_μB_per_formula_unit": 0.0, "site_moments_μB": {"Mo1": [1.05, -1.05], "Mo2": [1.05, -1.05]}, "list_of_orders": [{"order": "the ground state's order (spins opposed in none of the Mo1–Mo2 pairs at 3.90 Å, all of the Mo1–Mo1 pairs at 3.96 Å, all of the Mo2–Mo2 pairs at 3.96 Å, all at 3.98 Å, none of the Mo1–Mo2 pairs at 6.42 Å and all at 6.45 Å)", "energy_meV_per_magnetic_atom": -33}, {"order": "spins opposed in none of the Mo1–Mo2 pairs at 3.90 Å, all of the Mo1–Mo1 pairs at 3.96 Å, all of the Mo2–Mo2 pairs at 3.96 Å, all at 3.98 Å, all of the Mo1–Mo2 pairs at 6.42 Å and none at 6.45 Å", "energy_meV_per_magnetic_atom": -33}, {"order": "spins opposed in half of the Mo1–Mo2 pairs at 3.90 Å, none of the Mo1–Mo1 pairs at 3.96 Å, all of the Mo2–Mo2 pairs at 3.96 Å, all at 3.98 Å, half of the Mo1–Mo2 pairs at 6.42 Å and half at 6.45 Å", "energy_meV_per_magnetic_atom": -15.7}, {"order": "spins opposed in all of the Mo1–Mo2 pairs at 3.90 Å, all of the Mo1–Mo1 pairs at 3.96 Å, all of the Mo2–Mo2 pairs at 3.96 Å, all at 3.98 Å, none of the Mo1–Mo2 pairs at 6.42 Å and all at 6.45 Å", "energy_meV_per_magnetic_atom": -8.0}, {"order": "parallel spins", "energy_meV_per_magnetic_atom": 0}]}, "structure": {"cell": {"a": 19.339, "b": 5.528, "c": 5.706, "beta": 90.16}, "sites": [["Ca", "4a", 0, 0.2342, 0], ["Ca", "4a", 0.1889, 0.2415, 0.8916], ["Ca", "4a", 0.3114, 0.2576, 0.3885], ["Mo", "4a", 0.1005, 0.2522, 0.4461], ["Mo", "4a", 0.3992, 0.2481, 0.9427], ["O", "4a", 0.0812, 0.0447, 0.7514], ["O", "4a", 0.1186, 0.4552, 0.1451], ["O", "4a", 0.1999, 0.164, 0.4788], ["O", "4a", 0.3001, 0.3379, 0.9808], ["O", "4a", 0.38, 0.0535, 0.6549], ["O", "4a", 0.4205, 0.4451, 0.2356], ["O", "4a", 0.4997, 0.1581, 0.9169]], "relaxed_in": "r²SCAN+U (U = 2.7 eV on Mo)", "starting_structure": "a calculated one from the Materials Project"}, "ground_state": {"method": "r²SCAN+U", "program": "dft", "energy_above_hull_meV_per_atom": 10}, "notes_on_the_results": {"notes": ["By their coarse meshes of k-points, the list's energies can be several meV off.", "The crystal's relaxation began in space group Cmc2_1 with 24 atoms in the primitive cell, and didn't keep that symmetry.", "Spins are parallel out to 3.89 Å, and opposed in all of the Mo1–Mo1 pairs at 3.96 Å and in all of the Mo2–Mo2 pairs at 3.96 Å. The spins form alternating (001) layers, 2.9 Å apart. The pairs that O bridges at over 140° are Mo–O–Mo at 3.89 Å (150°), all parallel; and Mo–O–Mo at 3.96 Å (151°) and 3.99 Å (148 to 149°), all opposed.", "This is the lowest state found from 14 collinear starts. The list's distances and energies, per Mo, are from rougher runs with fewer k-points, on the structure relaxed from parallel spins. With the two compared states relaxed and with the full k-points, this state lies 39 meV per Mo below parallel spins. The list leaves out further states, from −12.2 up.", "The electrons with a U may settle in several states, and this is the lowest that a search found in this cell. The orbitals with a U have less symmetry than the starting structure, and the atoms were free to follow. A run that starts from free atoms' orbitals, with high parallel spins, ends instead in another insulating state. Before DFT's relaxation, which may have begun from a structure that a learned potential had relaxed, that lies 4 meV per atom above the lowest state that a search of the orbitals finds."]}}